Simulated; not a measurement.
{"formula": "BeO", "space_group": "P4_2/mnm", "property": "shifts of the vibrations at Γ with pressure", "method": {"name": "harmonic modes at Γ, from force constants by perturbation theory in r²SCAN, in cells with 2% less and more volume, with the shape and atoms relaxed", "program": "The DFT code, with our own scripts for the modes and their slopes", "known_error": "In our tests on 14 insulators without moments, half of 62 measured slopes, all under 10 cm⁻¹ per GPa, were met within 0.4, and nine in ten within 1.1."}, "notes": ["A Grüneisen parameter is −d ln ν/d ln V, and a slope is that times the frequency over the bulk modulus, both at zero pressure and 0 K.", "Polar modes are taken at their transverse frequencies.", "In our tests, two codes' Grüneisen parameters differed by up to 0.15 for lines above 170 cm⁻¹, and mostly by up to 0.4 for those from 90 to 150, and none under 90 was compared.", "The remaining notes are on the crystal's structure and ground state.", "A real form can lie above another if it is made at high pressure or temperature. DFT can also misrank two forms, as r²SCAN puts rutile above anatase, and hcp Co above bcc.", "The gap in r²SCAN is typically 20 to 30% too narrow, by our tests."], "caution": "The crystal's structure or ground state is in some doubt; see the notes after the results.", "values": {"highest_mode_slope_cm-1_per_GPa": 3.6, "highest_mode_gruneisen_parameter": 0.77, "least_gruneisen_parameter_of_modes_from_50_cm-1": -1.47, "modes": [{"frequency_cm-1": 189, "symmetry": "B1g", "allowed_in": "Raman", "gruneisen_parameter": -1.47, "slope_cm-1_per_GPa": -1.3, "kinetic_energy_and_motion": "O 77%, Be 23%"}, {"frequency_cm-1": 310, "symmetry": "Eg", "allowed_in": "Raman", "gruneisen_parameter": 0.16, "slope_cm-1_per_GPa": 0.2, "kinetic_energy_and_motion": "O 66%, Be 34%"}, {"frequency_cm-1": 498, "symmetry": "B1u", "allowed_in": "neither Raman nor infrared", "gruneisen_parameter": 0.3, "slope_cm-1_per_GPa": 0.7, "kinetic_energy_and_motion": "O 67%, Be 33%"}, {"frequency_cm-1": 520, "symmetry": "B1g", "allowed_in": "Raman", "gruneisen_parameter": 1.77, "slope_cm-1_per_GPa": 4.4, "kinetic_energy_and_motion": "Be 77%, O 23%; stretches Be–O"}, {"frequency_cm-1": 540, "symmetry": "A1g", "allowed_in": "Raman", "gruneisen_parameter": 0.55, "slope_cm-1_per_GPa": 1.4, "kinetic_energy_and_motion": "O 69%, Be 31%"}, {"frequency_cm-1": 560, "symmetry": "A2g", "allowed_in": "neither Raman nor infrared", "gruneisen_parameter": 2.36, "slope_cm-1_per_GPa": 6.3, "kinetic_energy_and_motion": "O 56%, Be 44%; stretches Be–O"}, {"frequency_cm-1": 593, "symmetry": "Eu", "allowed_in": "infrared", "gruneisen_parameter": 0.72, "slope_cm-1_per_GPa": 2.0, "kinetic_energy_and_motion": "O 80%, Be 20%"}, {"frequency_cm-1": 688, "symmetry": "A2g", "allowed_in": "neither Raman nor infrared", "gruneisen_parameter": 0.18, "slope_cm-1_per_GPa": 0.6, "kinetic_energy_and_motion": "Be 56%, O 44%"}, {"frequency_cm-1": 701, "symmetry": "Eu", "allowed_in": "infrared", "gruneisen_parameter": 1.67, "slope_cm-1_per_GPa": 5.5, "kinetic_energy_and_motion": "O 54%, Be 46%; stretches Be–O"}, {"frequency_cm-1": 729, "symmetry": "B2g", "allowed_in": "Raman", "gruneisen_parameter": 1.4, "slope_cm-1_per_GPa": 4.8, "kinetic_energy_and_motion": "O 79%, Be 21%"}, {"frequency_cm-1": 756, "symmetry": "B1u", "allowed_in": "neither Raman nor infrared", "gruneisen_parameter": 1.98, "slope_cm-1_per_GPa": 7.1, "kinetic_energy_and_motion": "Be 67%, O 33%; stretches Be–O"}, {"frequency_cm-1": 771, "symmetry": "Eg", "allowed_in": "Raman", "gruneisen_parameter": 1.79, "slope_cm-1_per_GPa": 6.5, "kinetic_energy_and_motion": "Be 66%, O 34%; stretches Be–O"}, {"frequency_cm-1": 799, "symmetry": "A1g", "allowed_in": "Raman", "gruneisen_parameter": 1.74, "slope_cm-1_per_GPa": 6.6, "kinetic_energy_and_motion": "Be 69%, O 31%; stretches Be–O"}, {"frequency_cm-1": 801, "symmetry": "Eu", "allowed_in": "infrared", "gruneisen_parameter": 1.04, "slope_cm-1_per_GPa": 3.9, "kinetic_energy_and_motion": "Be 98%; stretches Be–O"}, {"frequency_cm-1": 827, "symmetry": "A2u", "allowed_in": "infrared", "gruneisen_parameter": 1.54, "slope_cm-1_per_GPa": 6.0, "kinetic_energy_and_motion": "Be 64%, O 36%; stretches Be–O"}, {"frequency_cm-1": 996, "symmetry": "B2g", "allowed_in": "Raman", "gruneisen_parameter": 0.77, "slope_cm-1_per_GPa": 3.6, "kinetic_energy_and_motion": "Be 79%, O 21%"}], "bulk_modulus_GPa": 211, "percent_change_of_axes_for_1_percent_of_volume": {"a": 0.37, "c": 0.26}}, "measured": ["Measured on BeO (P63mc): bulk modulus 224 GPa (room temperature or extrapolated to static limit).", "Measured on BeO (hexagonal, P63mc): bulk modulus 224.4 GPa (from single-crystal elastic constants).", "Measured on BeO (P63mc): bulk modulus 224.4 GPa."], "structure": {"cell": {"a": 4.604, "c": 2.683}, "sites": [["Be", "4f", 0.1733, 0.1733, 0], ["O", "4g", 0.1889, 0.8111, 0]], "relaxed_in": "r²SCAN", "starting_structure": "a calculated one from the Materials Project"}, "ground_state": {"method": "r²SCAN", "program": "dft", "energy_above_hull_meV_per_atom": 15, "magnetic_order": "none"}, "notes_on_the_results": {"notes": ["A separate calculation of its harmonic spectrum, by frozen waves, found no imaginary mode at its own wavevectors.", "The remaining notes are on the crystal's structure and ground state.", "The crystal lies 15 meV per atom above another structure of this formula, a measured one (COD 9008861) in space group P6_3mc."]}, "run_times": {"this_property": ["r²SCAN relaxation in a fixed cell, 5 runs (8 atoms, 648 k-points): from 7 s (1 step) to 11 s (4 steps) on 4 vCPUs (AMD EPYC), summing to 45 s.", "r²SCAN DFPT Γ-point phonons with their ground state, 3 runs (8 atoms, 160 k-points): 12 to 14 s each on 4 vCPUs (AMD EPYC), summing to 40 s.", "Together these used 5.7 vCPU-minutes."]}}